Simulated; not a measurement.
{"formula": "IrSbTe", "space_group": "P2_13", "property": "second-order optical susceptibility", "method": {"name": "r²SCAN perturbation theory to third order, for the electrons at low frequency with the ions held", "program": "The DFT code, with our own scripts for the figures over directions", "known_error": "In our tests on CdTe, ZnGeP₂, GaAs and ZnO, whose gaps in r²SCAN are under 1.5 eV, the largest entries were 1.2, 1.2, 1.35 and 3.2 times those measured with infrared light (ZnO's by Zu et al., arXiv:2304.14532), and a smaller entry was far rougher."}, "notes": ["The response has local fields but no excitons, and keeps r²SCAN's own gap, which is about 1.0 eV on its k-mesh, though a mesh can miss the band edges.", "d is half of χ⁽²⁾, in Voigt's notation with x, y and z along a, b and c. Symmetry, and Kleinman's at low frequency, gives the entries that aren't listed, and all change sign in the inverted crystal.", "A powder's d is Kurtz and Perry's root mean square over orientations, which ignores phase matching. The largest d is a size, without its sign.", "A direction in square brackets is a lattice vector's.", "The values leave out spin–orbit coupling."], "caution": "The crystal's structure or ground state is in some doubt; see the notes after the results.", "values": {"powder_d_pm_per_V": 28.2, "largest_d_with_pump_and_harmonic_polarised_alike_pm_per_V": 38.5, "light_polarised_for_that_d": "along [111]", "d_pm_per_V": {"d14": -33.3}, "refractive_index": 4.221, "miller_ratio_pm_per_V": 0.006}, "structure": {"cell": {"a": 6.448}, "sites": [["Ir", "4a", 0.0021, 0.0021, 0.0021], ["Sb", "4a", 0.6268, 0.6268, 0.6268], ["Te", "4a", 0.3749, 0.3749, 0.3749]], "relaxed_in": "r²SCAN", "starting_structure": "a calculated one from the Materials Project"}, "ground_state": {"method": "r²SCAN", "program": "dft", "energy_above_hull_meV_per_atom": 0, "magnetic_order": "none"}, "notes_on_the_results": {"notes": ["Miller's ratio is the powder's d over the cube of the mean linear susceptibility. The run bounds its own numerical error at 0.30 pm/V in an entry of d.", "The remaining notes are on the crystal's structure and ground state.", "Without spin–orbit coupling, a narrow gap in r²SCAN of a compound of Sb, Te, Hg or Tl can be too wide as well as too narrow."]}, "run_times": {"this_property": ["r²SCAN DFPT Raman tensors and χ⁽²⁾ with their ground state (12 atoms, 4×4×4 k-mesh, 6×6×6 k-mesh for the density and further k-points of its own for the field's response): 2.9 min on 16 vCPUs (AMD EPYC)."]}}